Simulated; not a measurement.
{"step": "Al(EtCp)(CH3)2* → Al(EtCp)(CH3)* + CH3*", "abbreviations": {"EtCp": "ethylcyclopentadienyl, C7H9"}, "face": "RuAl(110)", "about": "Part of a network of reactions for the thermal atomic layer deposition of RuAl on itself. The slab was cut from the crystal at rev-vdW-DF2's lattice (a = 2.993 Å), and is 6.3 Å thick, with its lowest 50% of atoms held and Al and Ru outermost. In rev-vdW-DF2 its surface energy is 42% above that of the lowest face that was tried, (100), at chemical potentials midway between those of the film's equilibria with its two neighbouring solids. In rev-vdW-DF2's tests of this slab with Cl, CO and an adatom, a finer k-mesh than the energies' moved an energy of adsorption by up to 0.007 eV (0.4%), a wider cell (where the site was the same) by 0.01 eV (0.6%), and more held layers by 0.05 eV (2.7%), where the percentages are of those energies' mean size. The clean slab has no moment in rev-vdW-DF2, but r²SCAN+rVV10 has a magnetic state that is 1 meV an atom lower, which isn't used.", "method": "Plane-wave PAW DFT in our DFT code. rev-vdW-DF2 made the structures and vibrations, from starts that learned potentials proposed, and r²SCAN+rVV10, optB88-vdW and RPBE are single points on those structures. optB88-vdW is close kin to rev-vdW-DF2, so their agreement shows little, and RPBE has no dispersion, so it binds large fragments too weakly. A star marks what is adsorbed. Each fragment is alone in its cell on a clean face, where a film that grows is crowded and rough. Energies are electronic, with no zero-point energy unless they say so. The slab is Al56Ru56, with its lowest 56 atoms held, in a cell of 1.77 nm² by 25 Å, with a dipole correction. Its k-mesh is 2×2 shifted for structures and 3×3 shifted for energies, which are extrapolated from a Gaussian smearing of 0.2 eV. Each energy had a search for lower electronic states. rev-vdW-DF2's also tested for a magnet, and the other methods have spin only where it found one. Wavenumbers are with the slab held still, so by the reduced mass the stretch of a bond to one of its atoms is too low, by up to about half where that atom is much the lighter. Reactants and products are each at their lowest found, and apart, from runs that aren't among those timed here. Free molecules and solids were relaxed in rev-vdW-DF2 too, in cells and meshes of their own, and each method has one cutoff for them and the slab. Atoms count as bonded within 1.22 times the sum of their covalent radii plus 0.1 Å, and hollows of different stacking aren't told apart.", "search": "The learned potential PET-MAD began 18 scans and 40 guesses with the bonds half made, and refined the lowest, which it also tried at 24 other places. Another learned potential climbed from 32 copies of the lowest tops. DFT tried 2 of the lowest paths, and a lower one may exist. Moves between sites and conformers are taken to be faster than the step. One calculator jumped between all these structures, which is the likely cause of any warning on its trajectory's energy.", "known_errors": ["Against 15 barriers of small molecules on Ru, Rh, Ir and NiAl, derived from measurements (three are those of functionals that match molecular beams, one of them RPBE), the mean absolute error was 0.41 eV (46% of the mean size) in rev-vdW-DF2, 0.50 (55%) in r²SCAN+rVV10, 0.35 (39%) in optB88-vdW and 0.16 (18%) in RPBE. On average rev-vdW-DF2 put the 7 from the gas 0.56 eV (77%) too low, the 5 splittings on the surface 0.29 eV (31%) too low and the 3 recombinations 0.28 eV (22%) too high. In rev-vdW-DF2, 29 differences between them of over 0.2 eV (0.87 on average) were 58% off, and 86% had the right sign. So rev-vdW-DF2 missed our pass mark (0.2 eV and 25%, with differences under 50% off and 85% right in sign). RPBE met it. Trends between faces are barely tested. No measured case had a halogen, a precursor or a large ligand, or was on Mo or a silicide.", "In all 26 whole reactions that were checked against tabulated enthalpies (of metal halides, carbonyls and RuO₄), all four methods put the way from the gaseous precursor to the film too far uphill, by a mean 1.6 to 1.9 eV a molecule (47% to 57% of the mean size). Their spread doesn't show this error, and how it's shared among the steps is unknown.", "A random 162 steps were searched again on PET-MAD alone, about three times as hard and from another seed. In rev-vdW-DF2 its top was over 0.1 eV lower (about 14% of a typical barrier) in 24, and that much higher in 11. Only 10 of the lower ones were converged saddles that lead to the products, and those were at most 0.5 eV lower.", "As a test of the program alone, VASP made r²SCAN+rVV10 single points on the same structures for 1099 steps of smaller fragments without spin. Its barriers differed from our DFT code's by a mean 0.004 eV (0.6% of their mean size), and by at most 0.03."], "outcome": "The top is a saddle that was converged on DFT's forces, with a negative curvature along its mode. DFT relaxations from its two sides gave the structures before and after it. Those could stop at 0.05 eV/Å, so either may be a shelf and no true minimum.", "top_above_the_reactants_eV": {"rev-vdW-DF2": -0.02, "r²SCAN+rVV10": 0.05, "optB88-vdW": -0.01, "RPBE": -0.11, "range": "0.16 eV, of values near zero (0.07 eV without RPBE)"}, "top_above_the_free_molecule_eV": {"rev-vdW-DF2": -3.16, "r²SCAN+rVV10": -3.45, "optB88-vdW": -2.93, "RPBE": -0.8, "range": "2.65 eV, 103% of their mean size (0.52 eV without RPBE)", "signs": "agree"}, "reaction_energy_eV": {"rev-vdW-DF2": -0.16, "r²SCAN+rVV10": -0.13, "optB88-vdW": -0.1, "RPBE": -0.24, "range": "0.14 eV, 89% of their mean size (0.06 eV without RPBE)", "signs": "agree"}, "rates": {"about": "By transition-state theory, at kT/h over the highest in free energy of the top and the two sides, with no tunnelling, diffusion or count of equivalent paths. Where two fragments meet, a constant is per site, and is to be multiplied by both coverages. The adsorbate's atoms vibrate harmonically on a rigid slab, with imaginary modes and those under 50 cm⁻¹ raised to that, which understates the entropy of what is loosely bound.", "°C": [200, 300, 400], "forward": {"rev-vdW-DF2_zero_point_change_to_the_top_eV": 0.01, "rev-vdW-DF2_prefactor_over_the_top_at_300_°C_per_s": "9.2e+12", "log10_rate_constant_per_s": {"rev-vdW-DF2": [13.0, 13.0, 13.0], "r²SCAN+rVV10": [12.3, 12.4, 12.5], "optB88-vdW": [13.0, 13.0, 13.0], "RPBE": [13.0, 13.1, 13.1], "range": [0.7, 0.7, 0.6], "range_without_RPBE": [0.7, 0.6, 0.5]}}, "backward": {"rev-vdW-DF2_zero_point_change_to_the_top_eV": 0.04, "rev-vdW-DF2_prefactor_over_the_top_at_300_°C_per_s": "2.9e+12", "log10_rate_constant_per_s": {"rev-vdW-DF2": [10.5, 10.8, 11.1], "r²SCAN+rVV10": [10.1, 10.5, 10.8], "optB88-vdW": [11.1, 11.4, 11.5], "RPBE": [9.6, 10.2, 10.6], "range": [1.5, 1.2, 0.9], "range_without_RPBE": [1.0, 0.9, 0.7]}}, "from_the_gas": {"about": "Of an ideal gas that is trapped at every collision, and then either leaves or takes this step, on 15 sites a nm².", "collisions_per_site_and_s_at_10_Pa": [6600.0, 6000.0, 5500.0], "log10_chance_per_collision": {"rev-vdW-DF2": [0.0, 0.0, 0.0], "r²SCAN+rVV10": [0.0, 0.0, 0.0], "optB88-vdW": [0.0, 0.0, 0.0], "RPBE": [-0.7, -1.8, -2.7], "range": [0.7, 1.8, 2.7], "range_without_RPBE": [0.0, 0.0, 0.0]}}}, "in_rev-vdW-DF2": {"apart": {"Al(EtCp)(CH3)2*": "Al to 1 Al and 2 Ru; C to 1 Ru (×5); C to 1 Al", "Al(EtCp)(CH3)*": "Al to 2 Al and 2 Ru; C to 1 Ru (×4); C to 1 Al", "CH3*": "C to 1 Al and 2 Ru"}, "along_the_path": {"before": {"eV_against_the_top_on_the_structures_mesh": -0.01, "parting_Al1–C6_Å": 2.22, "bonded": "Al to 2 Al and 2 Ru; C to 1 Ru (×5); C to 1 Al"}, "top": {"eV_against_the_top_on_the_structures_mesh": 0.0, "parting_Al1–C6_Å": 2.38, "bonded": "Al to 2 Al and 2 Ru; C to 1 Ru (×5); C to 1 Al"}, "after": {"eV_against_the_top_on_the_structures_mesh": -0.14, "parting_Al1–C6_Å": 2.98, "bonded": "Al to 2 Al and 2 Ru; C to 2 Ru; H to 1 Ru; C to 1 Ru (×4); C to 1 Al"}}, "at_the_top": {"bonds_to_the_slab_Å": {"Al1–Ru(s)": [2.5, 2.57], "Al1–Al(s)": [2.61, 3.12], "C6–Ru(s)": [2.24], "C17–Ru(s)": [2.3], "C18–Al(s)": [2.31], "C20–Ru(s)": [2.25], "C22–Ru(s)": [2.24], "C24–Ru(s)": [2.23]}, "own_bonds_Å": {"Al1–C2": 1.97, "Al1–C6": 2.38, "C10–C14": 1.52, "C14–C17": 1.52, "Al1–C18": 2.19, "C17–C18": 1.53, "C18–C20": 1.52, "C20–C22": 1.43, "C17–C24": 1.44, "C22–C24": 1.48}, "bader_charge_e": -0.26, "bader_charges_e": {"Al1": 2.02, "C2": -0.69, "C6": -0.41, "C10": 0.03, "C14": 0.05, "C17": -0.12, "C18": -0.7, "C20": -0.16, "C22": -0.15, "C24": -0.15}, "work_function_eV": {"clean": 4.91, "with_it": 4.42}, "d_band_centre_of_the_bonded_atoms_when_clean_eV": -0.83, "largest_move_of_a_slab_atom_Å": 0.17, "wavenumbers_cm-1": "67i 80 100 109 116 136 140 140 157 175 194 206 233 246 256 266 290 332 371 381 435 495 552 595 613 619 649 655 685 723 742 781 792 837 883 924 951 954 972 1004 1037 1042 1083 1149 1169 1176 1203 1236 1270 1306 1314 1325 1361 1372 1376 1386 1394 1402 1419 1425 2668 2724 2812 2858 2860 2880 2919 2972 2978 2996 3002 3022 3058 3064 3077", "structure_Å": "Al1 0.00 0.00 1.96; C2 -1.00 0.39 3.61; H3 -0.35 0.45 4.50; H4 -1.76 -0.38 3.80; H5 -1.54 1.35 3.52; C6 1.73 1.62 2.21; H7 2.72 2.14 2.15; H8 1.07 2.32 2.74; H9 1.96 0.79 2.91; C10 -0.87 -5.04 3.07; H11 -0.05 -5.72 3.33; H12 -1.27 -5.38 2.08; H13 -1.69 -5.20 3.79; C14 -0.44 -3.59 3.04; H15 -1.30 -2.95 2.73; H16 -0.22 -3.27 4.08; C17 0.78 -3.22 2.22; C18 1.24 -1.76 2.34; H19 1.05 -1.44 3.39; C20 2.75 -1.82 2.15; H21 3.37 -1.04 2.61; C22 3.17 -3.19 2.14; H23 4.10 -3.53 2.58; C24 1.96 -4.04 2.15; H25 2.00 -5.05 2.59; Al(s) -1.37 1.99 -0.01; Al(s) 1.06 -1.44 0.06; Ru(s) -1.47 -0.60 -0.06; Ru(s) 1.10 1.25 0.09; Ru(s) 1.08 -4.06 0.10; Ru(s) 3.52 -2.33 0.10"}}, "notes": ["Whatever has over nine atoms other than H is in a wider cell than the rest. Each energy is taken against its own cell's clean slab.", "No barrier was sought between the gas and its adsorbed state.", "In RPBE the top lies below the reactants or the products, so the barrier is only the rise to the higher of those."], "doubts": ["Some of these results are doubtful; see the notes after them."], "notes_on_the_results": {"doubts": ["Al(EtCp)(CH3)2* has a ring that lies on the slab, and holds its Al by only one carbon, so it's well on the way to splitting.", "Al(EtCp)(CH3)* has a ring that lies on the slab, and holds its Al by only one carbon, so it's well on the way to splitting."]}, "run_times": ["a search for a fragment's poses with the learned potential PET-MAD (137 atoms): 1,392 s on 16 vCPUs (AMD EPYC).", "a search for a step's saddles with the learned potential PET-MAD (137 atoms): 1,683 s on 16 vCPUs (AMD EPYC).", "rev-vdW-DF2 search for a saddle and its ends in our DFT code, with the learned potential PET-MAD choosing the steps (137 atoms): 1,925 s on 16 vCPUs (Intel Xeon).", "rev-vdW-DF2 relaxation of a slab in our DFT code (112 atoms): 59 s on 16 vCPUs (Intel Xeon).", "rev-vdW-DF2 single point on a slab in our DFT code, with a search for lower electronic states, 3 runs (112 to 137 atoms): 43 to 1,091 s each on 16 vCPUs (AMD EPYC, Intel Xeon).", "r²SCAN+rVV10 single point on a slab in our DFT code, with a search for lower electronic states, 2 runs (112 to 137 atoms): 177 to 319 s each on 16 vCPUs (AMD EPYC).", "optB88-vdW single point on a slab in our DFT code, with a search for lower electronic states, 2 runs (112 to 137 atoms): 99 to 302 s each on 16 vCPUs (AMD EPYC, Intel Xeon).", "RPBE single point on a slab in our DFT code, with a search for lower electronic states, 2 runs (112 to 137 atoms): 69 to 130 s each on 16 vCPUs (AMD EPYC, Intel Xeon).", "searches for saddles and their ends with a learned potential, and not DFT (137 atoms): 19 s on one shared H100.", "rev-vdW-DF2 force constants of an adsorbate by finite differences in our DFT code, 5 runs (137 atoms): 851 to 3,029 s each on 16 vCPUs (AMD EPYC, Intel Xeon)."]}